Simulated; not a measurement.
{"formula": "Li2PuPd2P2", "space_group": "R-3m", "property": "relaxed structure and formation energy", "method": {"name": "r²SCAN", "program": "dft", "known_error": "On compounds of Pa to Cm in our tests, with or without rVV10, it missed over 50 measured formation enthalpies by 0.07 to 0.08 eV per atom and 147 volumes by 2.2% on average."}, "notes": ["A learned potential took the relaxation's first steps, and DFT finished it. No distortion of lower symmetry was looked for, except any that an order of spins or orbitals brings, so the crystal may be unstable against one.", "The values with spin–orbit coupling rest on a further run, with no atom moved and the spins started along c. All the others leave it out. With Pa to Cm we haven't tested the coupling's effect on the formation energy against measurement, and it can differ much between functionals and between programs.", "The hull is built from a list of measured and predicted phases of these elements, in the same method. Most of those were relaxed by a learned potential and then loosely by DFT, which in a few left the potential's cell as it was.", "In our tests the cohesive energies of 22 transition metals missed by 0.4 eV per atom on average, and a compound carries its elements' errors in proportion.", "In our tests the cohesive energies of Th to Cm missed by up to 1 eV per atom.", "The density takes Pu's mass number as 244.", "The states at the Fermi level are averaged over about 0.1 eV.", "Our list of phases has no other structure of this formula, so none was compared.", "A partly filled 5f shell has several states in r²SCAN, and a calculation can end in one that is up to 0.1 eV per atom above the lowest, with another gap and another ranking of the magnetic orders. In our tests, r²SCAN's volumes for metals with moments on plutonium ran from 6% too small to 10% too large.", "The moments on plutonium are the spins alone, without the orbital moment, which opposes the spin and is usually as large or larger. The real moments on plutonium, and their order, may be quite different, and in many such metals they vanish. With five 5f electrons plutonium's real moment is about 1 μB at most, and with six it is zero, so a larger spin here doesn't mean a larger real moment.", "Plutonium has no stable isotope, so this crystal is radioactive.", "DFT can miss strong correlation in the 5f bands of plutonium, so the real states at the Fermi level may be quite different.", "r²SCAN can give a metal moments that are too large, or that the real one lacks, and can choose the wrong order."], "caution": "Some of these results are doubtful; see the notes after them.", "structure": {"cell": {"a": 4.12, "c": 22.81}, "sites": [["Li", "6c", 0, 0, 0.1418], ["Pu", "3a", 0, 0, 0], ["Pd", "6c", 0, 0, 0.4269], ["P", "6c", 0, 0, 0.2527]], "relaxed_in": "r²SCAN", "before_relaxation": {"source": "a calculated one from the Alexandria database", "space_group": "R-3m", "cell": {"a": 4.128, "c": 22.599}, "sites": [["Li", "6c", 0, 0, 0.1434], ["Pu", "3a", 0, 0, 0], ["Pd", "6c", 0, 0, 0.4284], ["P", "6c", 0, 0, 0.2558]]}}, "values": {"formation_energy_eV_per_atom": -0.96, "energy_above_hull_meV_per_atom": 0, "cohesive_energy_eV_per_atom": 4.01, "band_gap_eV": 0.0, "states_at_fermi_level_per_eV_per_atom": 0.61, "unenhanced_sommerfeld_coefficient_mJ_per_K2_per_mol_of_atoms": 1.43, "density_g_per_cm3": 7.91, "volume_Å3_per_atom": 15.97, "magnetic_order": "ferromagnetic", "kind_of_order_is_decided_in_this_method": false, "net_moment_μB_per_formula_unit": 4.85, "formation_energy_with_spin_orbit_eV_per_atom": -0.957, "band_gap_with_spin_orbit_eV": 0.0, "states_at_fermi_level_with_spin_orbit_per_eV_per_atom": 0.61, "dimensions_of_bonding": 3, "is_polar": false, "nearest_neighbours_Å": {"Pd–P": 2.4, "Li–P": 2.53, "Pu–P": 3.01}, "neighbours": {"Li": "4 P (1 at 2.53 and 3 at 2.76 Å), 3 Pd at 2.62 Å, 3 Li at 2.64 Å and 1 Pu at 3.23 Å [LiP₄ tetrahedron, angles 97 to 120°]", "Pu": "6 P at 3.01 Å, 6 Pd at 3.20 Å and 2 Li at 3.23 Å [PuP₆ octahedron, angles 86 to 94°]", "Pd": "3 P at 2.40 Å, 3 Li at 2.62 Å and 3 Pu at 3.20 Å", "P": "3 Pd at 2.40 Å, 4 Li (1 at 2.53 and 3 at 2.76 Å) and 3 Pu at 3.01 Å"}, "shortest_distances_of_other_pairs_Å": {"Pd–Pd": 3.33}, "lowest_mixture_of_other_formulas": [{"formula": "PuPdP", "space_group": "P6_3/mmc", "share_of_atoms": 0.429, "formation_energy_eV_per_atom": -1.195, "structure_is_by_analogy": true}, {"formula": "Li3P", "space_group": "P6_3/mmc", "share_of_atoms": 0.286, "formation_energy_eV_per_atom": -0.799, "structure_is_from": "the Materials Project"}, {"formula": "LiPd2P", "space_group": "Pnma", "share_of_atoms": 0.286, "formation_energy_eV_per_atom": -0.67, "structure_is_by_analogy": true}], "energy_above_that_mixture_meV_per_atom": -28}, "notes_on_the_results": {"notes": ["Through its 4 P, Li shares a face with 1 Pu, edges with 3 Li and 3 Pd, and corners with 6 Li (Li–P–Li 97°), 9 Pu and 6 Pd. Through its 6 P, Pu shares faces with 2 Li, edges with 6 Pu and 6 Pd, and corners with 18 Li and 6 Pd. Through its 3 P, Pd shares edges with 3 Li and 3 Pu, and corners with 6 Li, 3 Pu and 6 Pd (Pd–P–Pd 119°).", "The formation energy is relative to bcc Li, distorted δ-Pu (not its usual form, antiferromagnetic in r²SCAN, unlike the real metal), fcc Pd (ferromagnetic in r²SCAN, unlike the real metal; the moments lower that metal by about 10 meV per Pd atom) and black P (measured enthalpies usually start from red P or else from white P, which lies higher).", "The magnetic order is undecided, since the lowest states are too close to rank with confidence."]}, "run_times": {"relaxation_and_ground_state": ["The learned potential PET-OMat, first guess at the structure, which DFT may not use (7 atoms): 9 s on 4 vCPUs (Intel Xeon).", "r²SCAN single point, 7 runs (spin-polarised): from 29 s (7 atoms, 100 k-points) to 80 s (7 atoms, 864 k-points) on 4 vCPUs (Intel Xeon), summing to 5.1 min.", "r²SCAN single point, 6 runs (spin-polarised): from 9 s (14 atoms, 196 k-points, light settings) to 1.9 min (14 atoms, 432 k-points) on 16 vCPUs, summing to 4.9 min.", "r²SCAN relaxation, 4 runs (spin-polarised): from 72 s (7 atoms, 864 k-points, 5 steps) to 2.9 min (14 atoms, 168 k-points, 6 steps) on 16 vCPUs (Intel Xeon), summing to 7.8 min.", "r²SCAN single point with band energies (7 atoms, 864 k-points, bands at 213 k-points, spin-polarised): 54 s on 16 vCPUs (Intel Xeon).", "r²SCAN single point with density of states (7 atoms, 196 k-points, 1,568-point k-mesh for the density of states, spin-polarised): 10 s on 16 vCPUs (Intel Xeon).", "r²SCAN+SOC single point with density of states (7 atoms, 196 k-points, 1,568-point k-mesh for the density of states): 59 s on 16 vCPUs (Intel Xeon).", "Together these used 4.3 vCPU-hours."]}}